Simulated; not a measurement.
{"formula": "Y3Se", "space_group": "R-3m", "property": "relaxed structure and formation energy", "method": {"name": "r²SCAN+rVV10", "program": "dft"}, "notes": ["A learned potential took the relaxation's first steps, and DFT finished it. No distortion of lower symmetry was looked for, except any that an order of spins or orbitals brings, so the crystal may be unstable against one.", "The hull is built from a list of measured and predicted phases of these elements, in the same method. Most of those were relaxed by a learned potential and then loosely by DFT, which in a few left the potential's cell as it was.", "In our tests the cohesive energies of 22 transition metals missed by 0.4 eV per atom on average, and a compound carries its elements' errors in proportion.", "The states at the Fermi level are averaged over about 0.1 eV.", "A label such as Y1 counts that element's sites, in the structure's order.", "The formation energy is relative to hcp Y (ferromagnetic in r²SCAN+rVV10, unlike the real metal; the moments lower that metal by about 40 meV per Y atom) and trigonal Se.", "Our list of phases has no other structure of this formula, so none was compared.", "r²SCAN+rVV10 can give a metal moments that are too large, or that the real one lacks, and can choose the wrong order."], "structure": {"cell": {"a": 3.793, "c": 28.628}, "sites": [["Y", "3a", 0, 0, 0], ["Y", "6c", 0, 0, 0.2317], ["Se", "3b", 0, 0, 0.5]], "relaxed_in": "r²SCAN+rVV10", "before_relaxation": {"source": "a calculated one from the Alexandria database", "space_group": "R-3m", "cell": {"a": 3.788, "c": 28.606}, "sites": [["Y", "3a", 0, 0, 0], ["Y", "6c", 0, 0, 0.2319], ["Se", "3b", 0, 0, 0.5]]}}, "values": {"formation_energy_eV_per_atom": -0.978, "energy_above_hull_meV_per_atom": 42, "cohesive_energy_eV_per_atom": 4.91, "band_gap_eV": 0.0, "states_at_fermi_level_per_eV_per_atom": 0.7, "unenhanced_sommerfeld_coefficient_mJ_per_K2_per_mol_of_atoms": 1.66, "density_g_per_cm3": 4.83, "volume_Å3_per_atom": 29.72, "magnetic_order": "antiferromagnetic", "kind_of_order_is_decided_in_this_method": true, "net_moment_μB_per_formula_unit": 0.0, "dimensions_of_bonding": 3, "is_polar": false, "nearest_neighbours_Å": {"Y–Se": 2.88, "Y–Y": 3.64}, "neighbours": {"Y1": "12 Y (6 at 3.64 and 6 at 3.79 Å) [cuboctahedron]", "Y2": "3 Se at 2.88 Å and 3 Y at 3.64 Å", "Se": "6 Y at 2.88 Å [SeY₆ octahedron, angles 83 to 97°]"}, "lowest_mixture_of_other_formulas": [{"formula": "YSe", "space_group": "Fm-3m", "share_of_atoms": 0.5, "formation_energy_eV_per_atom": -2.041, "structure_is_from": "the Materials Project"}, {"formula": "Y", "share_of_atoms": 0.5}], "energy_above_that_mixture_meV_per_atom": 42}, "notes_on_the_results": {"notes": ["Through its 3 Se, Y2 shares edges with 3 Y, and corners with 9 Y (Y–Se–Y 83 to 180°).", "The relaxed crystal is itself among the listed phases, one from Alexandria."], "on_the_method": {"known_error": "On compounds with a large volume per atom in our tests, it missed measured formation enthalpies by 0.06 eV per atom and volumes by 1.7% on average. Its competing phases and elements may have used any of our builds. Put on one zero, their energies agreed within 0.13 meV per atom in nine of ten, but about one magnetic run in fifty ended in another state."}}, "run_times": {"relaxation_and_ground_state": ["The learned potential PET-MAD, first guess at the structure, which DFT may not use (4 atoms): 8 s on 4 vCPUs (Intel Xeon).", "r²SCAN+rVV10 single point, 6 runs: from 5 s (4 atoms, 338 k-points, spin-polarised, light settings) to 22 s (8 atoms, 169 k-points, spin-polarised, light settings) on 4 vCPUs (AMD EPYC), summing to 63 s.", "r²SCAN+rVV10 single point, 3 runs (spin-polarised): from 12 s (8 atoms, 392 k-points) to 38 s (16 atoms, 128 k-points, light settings) on 16 vCPUs (AMD EPYC), summing to 71 s.", "r²SCAN+rVV10 relaxation, 4 runs (spin-polarised, 5 steps): from 10 s (4 atoms, 432 k-points) to 35 s (4 atoms, 2,700 k-points) on 16 vCPUs (AMD EPYC), summing to 70 s.", "r²SCAN+rVV10 single point (8 atoms, 196 k-points, spin-polarised, light settings): 43 s on 16 vCPUs (AMD EPYC).", "r²SCAN+rVV10 single point with band energies (8 atoms, 392 k-points, bands at 148 k-points, spin-polarised): 23 s on 16 vCPUs (AMD EPYC).", "Together these used 60 vCPU-minutes."]}}